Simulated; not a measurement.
{"fragment": "CHCN", "formula": "C2HN", "face": "CoSi₂(110)", "about": "Part of a network of reactions for the thermal atomic layer deposition of CoSi2 on itself. The slab was cut from the crystal at rev-vdW-DF2's lattice (a = 5.349 Å), and is 7.6 Å thick, with its lowest 60% of atoms held and Co and Si outermost. In rev-vdW-DF2 its surface energy is 16% above that of the lowest face that was tried, (111), at chemical potentials midway between those of the film's equilibria with its two neighbouring solids. In rev-vdW-DF2's tests of this slab with Cl, CO and an adatom, a finer k-mesh than the energies' moved an energy of adsorption by up to 0.03 eV (1.8%), a wider cell (where the site was the same) by 0.02 eV (1.3%), and more held layers by 0.03 eV (1.8%), where the percentages are of those energies' mean size.", "method": "Plane-wave PAW DFT. rev-vdW-DF2 made the structures and vibrations, from starts that learned potentials proposed, and r²SCAN+rVV10, optB88-vdW and RPBE are single points on those structures. optB88-vdW is close kin to rev-vdW-DF2, so their agreement shows little, and RPBE has no dispersion, so it binds large fragments too weakly. A star marks what is adsorbed. Each fragment is alone in its cell on a clean face, where a film that grows is crowded and rough. Energies are electronic, with no zero-point energy unless they say so. The slab is Co30Si60, with its lowest 54 atoms held, in a cell of 1.21 nm² by 22.5 Å, with a dipole correction. Its k-mesh is 2×2 shifted for structures and 3×3 shifted for energies, which are extrapolated from a Gaussian smearing of 0.2 eV. Each energy had a search for lower electronic states. rev-vdW-DF2's also tested for a magnet, and the other methods have spin only where it found one. Free molecules and solids were relaxed in rev-vdW-DF2 too, in cells and meshes of their own, and each method has one cutoff for them and the slab. Atoms count as bonded within 1.22 times the sum of their covalent radii plus 0.1 Å, and hollows of different stacking aren't told apart. Wavenumbers are with the slab held still, so by the reduced mass the stretch of a bond to one of its atoms is too low, by up to about half where that atom is much the lighter.", "search": "The learned potential PET-MAD relaxed 112 starts, which were made by docking it at random sites. It then tried 64 changes to the lowest. Another learned potential relaxed 144 more starts. DFT relaxed 5 of the proposed structures.", "known_errors": ["Against 9 binding energies of H, O and small molecules on Ru, Rh and Ir, derived from measurements, the mean absolute error was 0.33 eV (29% of the mean size) in rev-vdW-DF2, 0.49 (43%) in r²SCAN+rVV10, 0.33 (29%) in optB88-vdW and 0.29 (25%) in RPBE. In rev-vdW-DF2, all of them were too strong. RPBE's error is mostly that of NH₃ and two alkanes, which it binds too weakly or not at all. In rev-vdW-DF2, 7 differences between them of over 0.2 eV (0.61 on average) were 25% off, and 100% had the right sign. So rev-vdW-DF2 missed our pass mark (0.2 eV and 25%, with differences under 50% off and 85% right in sign). Trends between faces are barely tested. No measured case had a halogen, a precursor or a large ligand, or was on Mo or a compound.", "A random 75 early fragments were searched again, about three times as hard and from another seed. In rev-vdW-DF2 that found a state over 0.1 eV lower (3% of a mean formation energy) in 6 of them, by at most 0.8 eV. The larger ones among them had had about 50 to 65 starts on PET-MAD, where later ones have 112."], "first_starts_that_became_something_else_on_PET-MAD": {"CH* + CN*": 1}, "formation_energy_eV": {"reaction": "2 CH4(g) + NH3(g) → CHCN* + 5 H2(g)", "rev-vdW-DF2": 3.13, "r²SCAN+rVV10": 3.31, "optB88-vdW": 3.1, "RPBE": 4.1, "range": "1.00 eV, 29% of their mean size (0.21 eV without RPBE)", "signs": "agree"}, "in_rev-vdW-DF2": {"bonded": "C to 1 Co and 1 Si; N to 1 Co and 1 Si", "bonds_to_the_slab_Å": {"C1–Si(s)": [1.94], "C1–Co(s)": [2.15], "N4–Si(s)": [1.88], "N4–Co(s)": [2.09]}, "own_bonds_Å": {"C1–H2": 1.09, "C1–C3": 1.36, "C3–N4": 1.22}, "bader_charge_e": -1.35, "bader_charges_e": {"C1": -0.58, "H2": 0.1, "C3": 0.65, "N4": -1.52}, "work_function_eV": {"clean": 5.09, "with_it": 4.77}, "d_band_centre_of_the_bonded_atoms_when_clean_eV": -1.17, "largest_move_of_a_slab_atom_Å": 0.26, "wavenumbers_cm-1": "198 226 265 306 398 480 558 660 1030 1123 1859 3045", "poses_and_their_eV_above_it_on_the_structures_mesh": [["C to 1 Co and 1 Si (×2); N to 2 Si", -0.01], ["C to 1 Co and 1 Si; N to 1 Co and 1 Si", 0.0], ["C to 1 Co and 1 Si; N to 1 Si", 0.04], ["C to 2 Si; C to 1 Co and 1 Si; N to 1 Co and 1 Si", 0.26]], "structure_Å": "C1 0.00 0.00 1.47; H2 -0.52 0.06 2.44; C3 1.32 -0.31 1.45; N4 2.50 -0.49 1.18; Co(s) -1.09 -1.24 0.09; Si(s) -0.63 1.10 0.00; Co(s) 3.80 0.70 0.07; Si(s) 3.32 -1.65 -0.05"}, "run_times": ["a search for a fragment's poses with the learned potential PET-MAD (94 atoms): 529 s on 16 vCPUs (AMD EPYC).", "relaxations with a learned potential, and not DFT (94 atoms): 27 s on one shared H100.", "rev-vdW-DF2 relaxation of a slab, 6 runs (90 to 94 atoms): 25 to 255 s each on 16 vCPUs (AMD EPYC, Intel Xeon).", "rev-vdW-DF2 single point on a slab, with a search for lower electronic states, 4 runs (90 to 94 atoms): 28 to 314 s each on 16 vCPUs (AMD EPYC, Intel Xeon).", "r²SCAN+rVV10 single point on a slab, with a search for lower electronic states, 2 runs (90 to 94 atoms): 158 to 234 s each on 16 vCPUs (AMD EPYC, Intel Xeon).", "optB88-vdW single point on a slab, with a search for lower electronic states, 2 runs (90 to 94 atoms): 46 to 75 s each on 16 vCPUs (AMD EPYC, Intel Xeon).", "RPBE single point on a slab, with a search for lower electronic states, 2 runs (90 to 94 atoms): 50 to 54 s each on 16 vCPUs (Intel Xeon).", "rev-vdW-DF2 force constants of an adsorbate by finite differences in the DFT code (94 atoms): 346 s on 16 vCPUs (Intel Xeon)."]}